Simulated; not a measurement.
{"formula": "Nb3SI4Cl3", "space_group": "P3m1", "property": "relaxed structure and formation energy", "method": {"name": "r²SCAN+rVV10", "program": "dft", "known_error": "On layered crystals in our tests, it missed measured formation enthalpies by 0.08 eV per atom and volumes by 1.9% on average. Its competing phases and elements may have used any of our builds. Put on one zero, their energies agreed within 0.13 meV per atom in nine of ten, but about one magnetic run in fifty ended in another state."}, "notes": ["A learned potential took the relaxation's first steps, and DFT finished it. No distortion of lower symmetry was looked for, except any that an order of spins or orbitals brings, so the crystal may be unstable against one.", "The values with spin–orbit coupling rest on a further run, with no atom moved. All the others leave it out.", "The hull is built from a list of measured and predicted phases of these elements, in the same method. Most of those were relaxed by a learned potential and then loosely by DFT, which in a few left the potential's cell as it was.", "In our tests the cohesive energies of 22 transition metals missed by 0.4 eV per atom on average, and a compound carries its elements' errors in proportion.", "A label such as I1 counts that element's sites, in the structure's order.", "The formation energy is relative to bcc Nb, orthorhombic S₈, solid I₂ and Cl₂ molecules.", "Our list of phases has no other structure of this formula, so none was compared."], "caution": "Some of these results are doubtful; see the notes after them.", "values": {"formation_energy_eV_per_atom": -1.153, "energy_above_hull_meV_per_atom": 1, "cohesive_energy_eV_per_atom": 4.17, "band_gap_eV": 1.0, "gap_is_direct": false, "least_direct_gap_eV": 1.02, "density_g_per_cm3": 5.03, "volume_Å3_per_atom": 27.73, "magnetic_order": "none", "formation_energy_with_spin_orbit_eV_per_atom": -1.145, "band_gap_with_spin_orbit_eV": 0.93, "least_direct_gap_with_spin_orbit_eV": 0.98, "dimensions_of_bonding": 2, "is_polar": true, "nearest_neighbours_Å": {"Nb–S": 2.4, "Nb–Cl": 2.43, "Nb–I": 2.89}, "neighbours": {"Nb": "1 S at 2.40 Å, 2 Cl at 2.43 Å, 2 Nb at 2.86 Å and 3 I (2 at 2.89 and 1 at 3.03 Å) [NbSCl₂I₃ octahedron, angles 80 to 107°]", "S": "3 Nb at 2.40 Å", "I1": "3 Nb at 3.03 Å", "I2": "2 Nb at 2.89 Å (103° apart)", "Cl": "2 Nb at 2.43 Å (72° apart)"}, "lowest_mixture_of_other_formulas": [{"formula": "Nb3SI7", "space_group": "P6_3mc", "share_of_atoms": 0.571, "formation_energy_eV_per_atom": -0.774, "structure_is_by_analogy": true}, {"formula": "Nb3SCl7", "space_group": "P3m1", "share_of_atoms": 0.429, "formation_energy_eV_per_atom": -1.661, "structure_is_by_analogy": true}], "energy_above_that_mixture_meV_per_atom": 1}, "structure": {"cell": {"a": 7.382, "c": 6.464}, "sites": [["Nb", "3d", 0.129, 0.871, 0], ["S", "1a", 0, 0, 0.2698], ["I", "1b", "1/3", "2/3", 0.7635], ["I", "3d", 0.5035, 0.4965, 0.2432], ["Cl", "3d", 0.8416, 0.1584, 0.7592]], "relaxed_in": "r²SCAN+rVV10", "before_relaxation": {"source": "a calculated one, made by putting other elements into a structure from the Materials Project or the Crystallography Open Database and relaxing it with the learned potential PET-OMat", "space_group": "P3m1", "cell": {"a": 7.482, "c": 7.066}, "sites": [["Nb", "3d", 0.1288, 0.8712, 0], ["S", "1a", 0, 0, 0.2475], ["I", "1b", "1/3", "2/3", 0.7847], ["I", "3d", 0.5034, 0.4966, 0.222], ["Cl", "3d", 0.8444, 0.1556, 0.7755]]}}, "notes_on_the_results": {"notes": ["Through its 1 S, 3 I and 2 Cl, Nb shares edges with 4 Nb.", "The strongest bonds, judged by their lengths, form layers, and the shortest contact between those is S–Cl at 3.76 Å.", "The relaxed crystal is itself among the listed phases, one from OQMD.", "No lower state came from starting with parallel or opposed spins.", "The band gap is indirect, from a point near k = (0.31, 0, 0.13) to M. At their nearest, the two edges' k-points lie 0.23 Å⁻¹ apart. The least direct gap lies at a point near k = (0.39, 0, 0.04). Here k is in the reciprocal axes of the conventional cell.", "At its size, the gap in r²SCAN+rVV10 is typically 20 to 40% too narrow, by our tests, and can be under half the real one."]}, "run_times": {"relaxation_and_ground_state": ["The learned potential PET-MAD, first guess at the structure, which DFT may not use (11 atoms): 13 s on 4 vCPUs (AMD EPYC).", "r²SCAN+rVV10 single point, 4 runs (11 atoms): from 7 s (3×3×3 k-mesh, light settings) to 27 s (36 k-points, spin-polarised) on 4 vCPUs (Intel Xeon), summing to 55 s.", "r²SCAN+rVV10 relaxation, 2 runs (11 atoms): 8 s (150 k-points, 2 steps) and 18 s (80 k-points, 9 steps) on 16 vCPUs (Intel Xeon).", "r²SCAN+rVV10 single point with band energies, 3 runs (11 atoms, 36 k-points): from 12 s (bands at 11 k-points) to 24 s (bands at 41 k-points) on 4 vCPUs (Intel Xeon), summing to 51 s.", "r²SCAN+rVV10+SOC single point with band energies (11 atoms, 3×3×3 k-mesh, bands at 11 k-points): 19 s on 16 vCPUs (Intel Xeon).", "Together these used 20 vCPU-minutes."]}}